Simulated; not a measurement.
{"formula": "C30H18N10PtS6", "space_group": "P-1", "property": "relaxed structure and formation energy", "method": {"name": "r²SCAN+rVV10", "program": "dft", "known_error": "On molecular and organic crystals with hydrogen in our tests, none with a Hubbard U, it put 14 formation energies 0.1 eV per atom below their measured enthalpies, and made volumes 5% too small, on average. Its competing phases and elements may have used any of our builds. Put on one zero, their energies agreed within 0.13 meV per atom in nine of ten, but about one magnetic run in fifty ended in another state."}, "notes": ["The values with spin–orbit coupling rest on a further run, with no atom moved. All the others leave it out.", "The hull is built from a list of measured and predicted phases of these elements, in the same method. Most of those were relaxed by a learned potential and then loosely by DFT, which in a few left the potential's cell as it was.", "In our tests the cohesive energies of 22 transition metals missed by 0.4 eV per atom on average, and a compound carries its elements' errors in proportion.", "The formation energy leaves out zero-point energy, which matters with so much hydrogen, and in our tests those of compounds rich in N–H bonds lay 0.06 to 0.19 eV per atom below their measured enthalpies.", "The cohesive energy is relative to free atoms, and not to free molecules.", "An organic compound can lie far above the hull and still keep, since its bonds change only over high barriers.", "The groups are judged by their atoms' distances, and leave out bonds to metals.", "A label such as C1 counts that element's sites, in the structure's order.", "The formation energy is relative to fcc Pt, graphite, N₂ molecules, H₂ molecules and orthorhombic S₈.", "Our list of phases has no other structure of this formula, so none was compared."], "caution": "Some of these results are doubtful; see the notes after them.", "values": {"formation_energy_eV_per_atom": 0.081, "energy_above_hull_meV_per_atom": 255, "cohesive_energy_eV_per_atom": 5.24, "band_gap_eV": 1.68, "gap_is_direct": false, "least_direct_gap_eV": 1.73, "density_g_per_cm3": 1.98, "volume_Å3_per_atom": 11.7, "magnetic_order": "none", "formation_energy_with_spin_orbit_eV_per_atom": 0.081, "band_gap_with_spin_orbit_eV": 1.7, "least_direct_gap_with_spin_orbit_eV": 1.76, "covalent_groups_of_non_metals_per_formula_unit": {"CNS": 6, "C12H9N2": 2}, "dimensions_of_bonding": 0, "is_polar": false, "nearest_neighbours_Å": {"N–H": 1.03, "C–H": 1.08, "C–N": 1.17, "C–C": 1.36, "C–S": 1.66, "Pt–S": 2.39}, "neighbours": {"Pt": "6 S (2 at 2.39 and 4 at 2.40 Å) [PtS₆ octahedron, angles 82 to 98°]", "C1, C2 and C8": "1 N at 1.17 Å and 1 S at 1.66 Å (N–C–S 176 to 179°)", "C3, C5, C10, C11, C13 and C15": "1 H at 1.08 to 1.09 Å and 2 C at 1.36 to 1.43 Å (C–C–C 119 to 121°)", "C4 and C12": "1 H at 1.08 to 1.09 Å, 1 N at 1.32 to 1.33 Å and 1 C at 1.39 to 1.40 Å (N–C–C 120 to 124°)", "C6 and C9": "1 N at 1.35 Å and 2 C at 1.41 to 1.43 Å", "C7 and C14": "3 C at 1.41 to 1.43 Å", "N1, N2 and N5": "1 C at 1.17 Å", "N3": "2 C at 1.32 and 1.35 Å (117° apart)", "N4": "1 H at 1.03 Å and 2 C at 1.33 and 1.35 Å (C–N–C 123°)", "H1, H2, H3, H5, H6, H7, H8 and H9": "1 C at 1.08 to 1.09 Å", "H4": "1 N at 1.03 Å, facing 1 N at 1.96 Å (N–H···N 145°)", "S1, S2 and S3": "1 C at 1.66 Å and 1 Pt at 2.39 to 2.40 Å (C–S–Pt 103 to 106°)"}, "lowest_mixture_of_other_formulas": [{"formula": "C", "share_of_atoms": 0.405}, {"formula": "C3H6N6", "space_group": "P2_1/c", "share_of_atoms": 0.282, "formation_energy_eV_per_atom": -0.23}, {"formula": "(NH4)2S5", "space_group": "P2_1/c", "share_of_atoms": 0.154, "formation_energy_eV_per_atom": -0.3, "structure_is_from": "the Materials Project"}, {"formula": "(NH4)2S", "space_group": "Fm-3m", "share_of_atoms": 0.113, "formation_energy_eV_per_atom": -0.377, "structure_is_from": "OQMD"}, {"formula": "PtS2", "space_group": "P-3m1", "share_of_atoms": 0.046, "formation_energy_eV_per_atom": -0.444, "structure_is_from": "the Materials Project"}], "energy_above_that_mixture_meV_per_atom": 255}, "structure": {"cell": {"a": 9.065, "b": 9.194, "c": 9.389, "alpha": 80.18, "beta": 85.74, "gamma": 80.88}, "sites": [["Pt", "1a", 0, 0, 0], ["C", "2i", 0.0741, 0.963, 0.6674], ["C", "2i", 0.0773, 0.3421, 0.9536], ["C", "2i", 0.099, 0.3834, 0.3287], ["C", "2i", 0.1009, 0.5273, 0.3596], ["C", "2i", 0.1938, 0.2654, 0.3981], ["C", "2i", 0.2796, 0.441, 0.5237], ["C", "2i", 0.2895, 0.292, 0.4992], ["C", "2i", 0.3302, 0.0766, 0.0472], ["C", "2i", 0.3728, 0.4705, 0.6283], ["C", "2i", 0.3946, 0.178, 0.5739], ["C", "2i", 0.4352, 0.605, 0.1984], ["C", "2i", 0.4441, 0.6474, 0.754], ["C", "2i", 0.4504, 0.46, 0.1724], ["C", "2i", 0.4767, 0.3567, 0.7006], ["C", "2i", 0.4868, 0.2093, 0.6688], ["N", "2i", 0.1701, 0.8928, 0.6074], ["N", "2i", 0.175, 0.4089, 0.91], ["N", "2i", 0.1881, 0.5568, 0.4543], ["N", "2i", 0.3609, 0.6107, 0.6586], ["N", "2i", 0.3902, 0.1245, 0.1307], ["H", "2i", 0.0224, 0.3674, 0.2514], ["H", "2i", 0.0264, 0.6217, 0.3062], ["H", "2i", 0.1972, 0.153, 0.3758], ["H", "2i", 0.2824, 0.6925, 0.6069], ["H", "2i", 0.3544, 0.691, 0.1414], ["H", "2i", 0.3818, 0.427, 0.0973], ["H", "2i", 0.3979, 0.0647, 0.5541], ["H", "2i", 0.4267, 0.763, 0.7692], ["H", "2i", 0.4334, 0.8783, 0.2756], ["S", "2i", 0.0614, 0.9343, 0.2499], ["S", "2i", 0.07, 0.7404, 0.983], ["S", "2i", 0.2562, 0.0076, 0.9218]], "relaxed_in": "r²SCAN+rVV10", "before_relaxation": {"source": "a measured one from the Crystallography Open Database", "space_group": "P-1", "cell": {"a": 9.157, "b": 9.296, "c": 9.546, "alpha": 80.91, "beta": 86.47, "gamma": 81.7}, "sites": [["Pt", "1a", 0, 0, 0], ["C", "2i", 0.0761, 0.9599, 0.6747], ["C", "2i", 0.078, 0.3373, 0.9558], ["C", "2i", 0.1028, 0.3863, 0.33], ["C", "2i", 0.104, 0.5282, 0.364], ["C", "2i", 0.1941, 0.2719, 0.3974], ["C", "2i", 0.2802, 0.4427, 0.526], ["C", "2i", 0.2898, 0.2959, 0.5001], ["C", "2i", 0.3292, 0.0716, 0.0545], ["C", "2i", 0.3722, 0.4719, 0.6303], ["C", "2i", 0.3923, 0.1864, 0.5731], ["C", "2i", 0.4378, 0.5954, 0.1988], ["C", "2i", 0.4436, 0.65, 0.7546], ["C", "2i", 0.4523, 0.4554, 0.1743], ["C", "2i", 0.4758, 0.3626, 0.7002], ["C", "2i", 0.4832, 0.2183, 0.6679], ["N", "2i", 0.1667, 0.8907, 0.6167], ["N", "2i", 0.1738, 0.4039, 0.9146], ["N", "2i", 0.1887, 0.5583, 0.4575], ["N", "2i", 0.3598, 0.6115, 0.6603], ["N", "2i", 0.389, 0.1146, 0.138], ["H", "2i", 0.0389, 0.371, 0.2607], ["H", "2i", 0.039, 0.607, 0.3158], ["H", "2i", 0.194, 0.1756, 0.3759], ["H", "2i", 0.2942, 0.6792, 0.616], ["H", "2i", 0.3684, 0.6674, 0.1476], ["H", "2i", 0.3913, 0.4286, 0.1084], ["H", "2i", 0.398, 0.0878, 0.5556], ["H", "2i", 0.432, 0.7487, 0.7727], ["H", "2i", 0.4471, 0.8578, 0.2867], ["S", "2i", 0.0591, 0.9378, 0.2445], ["S", "2i", 0.067, 0.7456, 0.9839], ["S", "2i", 0.252, 0.0079, 0.9257]]}}, "measured": ["Measured at 200 K: a = 9.157 Å, b = 9.296 Å, c = 9.546 Å, α = 80.91°, β = 86.47° and γ = 81.70° (Zeitschrift für Kristallographie - New Crystal Structures 225, 699, 2010; COD 8102856). The relaxed volume is 4.2% smaller. In the measured cell, the relaxed fractional coordinates put every atom but H within 0.11 Å of its measured place, and every H within 0.24 Å. A measured place of H is often rough, above all where it was found with X-rays, which hardly see H and put it too near the atom that it is bonded to. One C atom's nearest N in the measured crystal lies at 1.14 Å, and in the relaxed one those two lie 1.17 Å apart. Either the calculation or the measurement may be at fault, since published coordinates are often much less sure than the cell."], "notes_on_the_results": {"notes": ["DFT reaches this structure both by itself and after a learned potential has taken the relaxation's first steps. No distortion of lower symmetry was looked for, except any that an order of spins or orbitals brings, so the crystal may be unstable against one.", "The strongest bonds, judged by their lengths, form separate C₁₂H₉N₂ and PtC₆N₆S₆ groups, and the shortest contact between those is N–H at 1.96 Å. Between atoms other than H it is N–N at 2.87 Å.", "No moments survive from a start with parallel spins.", "The band gap is indirect, from the zone-boundary point k = (0, 0.5, 0) to the zone-boundary point k = (0.5, 0.5, 0.5). The least direct gap lies at a point near k = (0.25, 0.5, 0.5). Here k is in the reciprocal axes of the conventional cell.", "In our tests on crystals of molecules, so narrow a gap in r²SCAN+rVV10 was typically 25 to 40% narrower than HSE06's."]}, "run_times": {"relaxation_and_ground_state": ["The learned potential PET-MAD, first guess at the structure, which DFT may not use (65 atoms): 54 s on 4 vCPUs (AMD EPYC).", "r²SCAN+rVV10 single point, 3 runs (65 atoms): from 14 s (12 k-points) to 36 s (18 k-points, spin-polarised) on 16 vCPUs (Intel Xeon), summing to 77 s.", "r²SCAN+rVV10 relaxation, 4 runs (65 atoms): from 41 s (8 k-points, 11 steps) to 60 s (12 k-points, 13 steps) on 16 vCPUs (Intel Xeon), summing to 3.2 min.", "r²SCAN+rVV10 single point with band energies, 3 runs (65 atoms, 18 k-points): from 33 s (bands at 15 k-points) to 64 s (bands at 88 k-points) on 16 vCPUs (Intel Xeon), summing to 2.3 min.", "r²SCAN+rVV10+SOC single point with band energies (65 atoms, 12 k-points, bands at 13 k-points): 56 s on 16 vCPUs (Intel Xeon).", "Together these used 2.1 vCPU-hours."]}}